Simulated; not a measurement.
{"material": "amorphous In₈₉Si₁₁ oxide", "family": "amorphous oxide semiconductors", "design": {"base": "In", "second": "Si", "second_percent": 11, "third": null, "third_percent": 0, "fourth": null, "fourth_percent": 0}, "nominal_atomic_percent": {"In": 34.83, "O": 60.86, "Si": 4.31}, "method": "One cell of this glass, which learned potentials quenched from the melt and DFT then relaxed. One cell's values scatter about the glass's. Springs kept the hot anions from pairing. So fast a quench leaves more disorder than a real glass has, and the composition may really crystallise or unmix. VASP then calculated the cells in r²SCAN+rVV10 at one k-point, without spin. A cell counts as relaxed if no force is over 0.15 eV/Å. A learned potential proposes how the ions follow a strain or a field, and directions in which it slides are pinned. That can leave one cell's modulus a fifth too high. The moduli are Voigt's averages, an upper bound. Neighbours are counted within 1.32 times the cation's usual distance to its three nearest anions, and their means are over the cations. The mean bond length averages each kind of bond's median. The formation energy is from the elements' crystals and molecules, whose runs had their own cutoff and k-meshes, with no correction. The electrons' responses are plain r²SCAN's. The spectrum is of independent electrons on a finer mesh, with the empty bands raised by HSE06's shift. Tauc's line is fitted where α is 30,000 to 200,000 per cm, and no gap is given where it ends well below the cells' lowest transitions. The index is at 633 nm, from ε∞ in a finite field, with that spectrum's dispersion.", "check_against_measurements": {"summary": "Against measurements on dense films and bulk glasses of oxides and oxynitrides, this method's mean error, and its root-mean-square error in a change, were: density 1% low and 5% (45 cases); Young's modulus 18% low and 21% (29 cases); index 1% high and 3% (34 cases); dielectric constant κ 3% low and 37% (76 cases); Tauc gap 13% low and 23% (31 cases, and 1 with no value). Over amorphous materials of all sorts, they were 1% high and 2% for 50 bond lengths, and 1% high and 13% for 53 coordination numbers. No formation energy or thermal conductivity was compared.", "properties": {"density": {"bar": "met", "least_change_taken_as_resolved": "12%"}, "Young's modulus": {"bar": "missed, with an error in a change of 21% (23% among films), against a bar of 11% and 64% for predicting no change", "least_change_taken_as_resolved": "26%"}, "refractive index": {"bar": "missed, with an error in a change of 4.1% among films, against a bar of 3.5% and 19% for predicting no change", "least_change_taken_as_resolved": "7%"}, "dielectric constant κ": {"bar": "missed, with an error in a change of 37% (45% among films), against a bar of 15% and 90% for predicting no change", "least_change_taken_as_resolved": "57%"}, "mean bond length": {"bar": "missed, with an error in a change of 2.7% among films, against a bar of 2% and 22% for predicting no change", "least_change_taken_as_resolved": "4%"}, "mean coordination number": {"bar": "missed, with an error in a change of 13% (15% among films), against a bar of 10% and 69% for predicting no change", "least_change_taken_as_resolved": "17%"}}}, "atoms_in_the_cell": {"In": 34, "O": 59, "Si": 4}, "density_g_per_cm3": 6.585, "youngs_modulus_gpa": 103.48, "mean_coordination": 5.5, "mean_bond_length_angstrom": 2.122, "formation_energy_ev_per_atom": -1.93, "bulk_modulus_gpa": 104.326, "shear_modulus_gpa": 38.766, "failures": [], "structure_from_the_learned_potential": {"cubic_cell_side_angstrom": 10.81, "positions_angstrom": {"In": [[7.046, 7.051, 8.563], [6.252, 3.996, 6.98], [0.957, 2.853, 10.671], [8.998, 3.546, 4.519], [1.169, 9.794, 8.497], [6.983, 10.01, 10.478], [5.415, 10.273, 2.589], [0.006, 5.403, 1.901], [3.251, 10.097, 5.53], [8.869, 1.806, 9.023], [8.384, 8.384, 2.192], [0.55, 4.288, 7.56], [8.556, 0.531, 4.457], [5.46, 2.458, 3.463], [6.149, 8.24, 5.596], [4.143, 8.395, 8.29], [3.177, 7.648, 3.252], [8.866, 9.508, 7.497], [1.173, 7.087, 6.453], [1.974, 1.632, 3.001], [10.538, 10.445, 0.942], [3.254, 4.55, 1.713], [3.147, 2.818, 5.87], [3.25, 10.583, 0.423], [3.541, 4.944, 8.83], [8.983, 6.482, 5.311], [2.008, 7.497, 0.156], [6.521, 5.621, 3.104], [5.162, 7.315, 0.597], [6.192, 0.743, 7.157], [5.455, 2.636, 10.39], [10.071, 7.259, 9.599], [8.441, 2.272, 1.547], [0.342, 1.268, 6.225]], "O": [[2.733, 2.999, 7.998], [5.508, 4.308, 9.002], [3.474, 8.643, 1.388], [4.631, 1.34, 8.805], [7.215, 3.629, 3.157], [9.209, 1.987, 5.853], [10.331, 0.275, 7.937], [5.371, 6.224, 4.748], [2.758, 3.971, 10.551], [7.927, 7.714, 6.706], [3.712, 6.723, 9.98], [3.785, 4.089, 4.057], [10.466, 10.393, 4.99], [0.553, 5.977, 10.569], [1.588, 0.23, 1.602], [9.171, 6.818, 1.056], [7.645, 4.801, 5.657], [7.408, 2.055, 10.634], [8.493, 10.213, 1.112], [2.224, 1.225, 9.964], [4.878, 3.226, 1.503], [2.45, 8.688, 6.934], [6.791, 5.751, 0.944], [7.514, 10.226, 5.866], [10.559, 3.092, 8.948], [0.43, 8.928, 10.494], [9.146, 4.27, 0.926], [4.672, 9.019, 4.195], [10.343, 9.101, 2.689], [2.863, 9.32, 9.619], [7.588, 0.026, 8.657], [5.793, 8.418, 9.705], [2.174, 1.066, 4.984], [1.924, 5.793, 7.914], [4.96, 9.856, 6.814], [10.686, 7.758, 4.898], [7.285, 2.431, 7.76], [7.614, 7.37, 3.861], [1.05, 3.223, 5.844], [2.753, 6.426, 4.974], [5.226, 2.197, 5.727], [8.343, 5.713, 9.57], [9.617, 1.88, 3.168], [4.55, 6.182, 2.264], [8.415, 8.473, 9.393], [1.882, 9.19, 4.051], [4.0, 0.976, 3.078], [4.188, 4.659, 6.513], [1.887, 6.344, 2.058], [6.393, 8.69, 1.611], [10.096, 1.546, 0.187], [6.897, 0.834, 3.175], [5.379, 7.045, 7.317], [5.262, 0.257, 0.544], [2.369, 0.524, 7.45], [1.369, 3.398, 2.007], [9.786, 5.249, 3.691], [10.683, 8.289, 7.817], [10.293, 5.784, 6.733]], "Si": [[3.03, 1.513, 8.578], [0.259, 9.127, 4.146], [4.017, 5.419, 5.078], [8.296, 5.554, 0.388]]}}, "structure_relaxed_by_dft": {"cubic_cell_side_angstrom": 10.775, "positions_angstrom": {"In": [[7.034, 7.026, 8.566], [6.244, 4.028, 6.993], [0.921, 2.899, 10.616], [8.946, 3.478, 4.505], [1.176, 9.821, 8.491], [6.956, 10.015, 10.442], [5.382, 10.24, 2.576], [10.767, 5.358, 1.951], [3.263, 10.107, 5.488], [8.838, 1.802, 8.981], [8.359, 8.338, 2.172], [0.553, 4.305, 7.522], [8.549, 0.455, 4.398], [5.425, 2.444, 3.45], [6.143, 8.208, 5.573], [4.151, 8.393, 8.261], [3.155, 7.631, 3.228], [8.845, 9.49, 7.458], [1.227, 7.127, 6.417], [1.87, 1.621, 2.978], [10.499, 10.358, 0.865], [3.242, 4.54, 1.704], [3.11, 2.806, 5.834], [3.223, 10.567, 0.431], [3.546, 4.962, 8.795], [8.977, 6.434, 5.367], [1.948, 7.445, 0.145], [6.516, 5.615, 3.086], [5.139, 7.298, 0.596], [6.181, 0.753, 7.102], [5.439, 2.641, 10.362], [10.104, 7.034, 9.227], [8.43, 2.189, 1.537], [0.314, 1.274, 6.221]], "O": [[2.671, 3.04, 7.964], [5.513, 4.337, 9.001], [3.456, 8.621, 1.374], [4.605, 1.397, 8.76], [7.195, 3.617, 3.171], [9.13, 1.916, 5.826], [10.287, 0.336, 7.957], [5.382, 6.191, 4.751], [2.787, 3.942, 10.505], [7.895, 7.686, 6.695], [3.681, 6.724, 9.955], [3.758, 4.079, 4.043], [10.412, 10.284, 5.059], [0.534, 5.893, 10.481], [1.55, 0.2, 1.59], [9.172, 6.731, 1.146], [7.677, 4.76, 5.699], [7.374, 1.994, 10.595], [8.455, 10.193, 1.109], [2.183, 1.242, 9.925], [4.879, 3.228, 1.512], [2.5, 8.702, 6.893], [6.777, 5.748, 0.94], [7.474, 10.166, 5.809], [10.489, 3.129, 8.907], [0.423, 8.845, 10.385], [9.115, 4.21, 0.964], [4.657, 8.986, 4.178], [10.277, 9.112, 2.707], [2.882, 9.347, 9.568], [7.555, 0.003, 8.604], [5.797, 8.409, 9.682], [2.101, 1.075, 4.955], [1.934, 5.823, 7.865], [4.959, 9.837, 6.788], [10.69, 7.641, 4.838], [7.241, 2.436, 7.751], [7.622, 7.335, 3.872], [0.992, 3.255, 5.796], [2.752, 6.412, 4.962], [5.174, 2.157, 5.682], [8.317, 5.647, 9.553], [9.651, 1.815, 3.151], [4.528, 6.164, 2.269], [8.488, 8.374, 9.336], [1.873, 9.164, 4.047], [3.939, 0.962, 3.072], [4.179, 4.629, 6.501], [1.851, 6.332, 2.049], [6.369, 8.654, 1.627], [10.07, 1.526, 0.162], [6.886, 0.838, 3.139], [5.361, 6.993, 7.316], [5.234, 0.275, 0.538], [2.356, 0.574, 7.402], [1.343, 3.409, 1.985], [9.836, 5.176, 3.804], [10.7, 8.39, 7.661], [10.17, 5.928, 7.053]], "Si": [[3.001, 1.555, 8.549], [0.253, 9.067, 4.148], [4.016, 5.401, 5.068], [8.297, 5.519, 0.408]]}}, "run_times": ["melt and quench on the learned potential PET-MAD-S 1.6 (with VASP's single points, to correct its pressure), 6 runs (97 to 102 atoms): 3,951 to 5,324 s each on 16 vCPUs (AMD EPYC).", "r²SCAN+rVV10 relaxation in VASP, 6 runs (97 to 102 atoms): 593 to 4,024 s each on 16 vCPUs (AMD EPYC).", "r²SCAN response to a field in VASP, 4 runs (97 to 102 atoms): 1,695 to 2,791 s each on 16 vCPUs (AMD EPYC).", "r²SCAN+rVV10 force constants in VASP, 4 runs (97 to 102 atoms): 780 to 1,705 s each on 16 vCPUs (AMD EPYC, Intel Xeon).", "r²SCAN+rVV10 elastic constants in VASP, 6 runs (97 to 102 atoms): 1,489 to 2,262 s each on 16 vCPUs (AMD EPYC).", "HSE06 levels in VASP, 4 runs (97 to 102 atoms): 200 to 378 s each on 16 vCPUs (AMD EPYC).", "r²SCAN optical spectrum in VASP, 4 runs (97 to 102 atoms): 1,106 to 1,934 s each on 16 vCPUs (AMD EPYC, Intel Xeon)."]}